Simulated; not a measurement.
{"series": "recombinative desorption, as the top layers change (reaction: H* + H* → H₂(g); crystal: Ge; face: (001)-2×1; cover of the other sites: H; site: two neighbouring top atoms that aren't dimerised)", "what_changes": "the top layers", "about": "These values are gathered from the members' own records, and the series may have further members that aren't given here. A pair of members is compared in the methods that have both. The methods disagree on it if two put it in opposite orders, each by more than any stated margin, and it's otherwise too close to tell if one is within that margin. Signs are counted likewise. A percentage is null where the mean size is within the margin. Agreement between methods doesn't show that they're right.", "quantities": [{"quantity": "the barrier from the lowest earlier minimum on the surface to the saddle, in eV", "methods_and_checks": [{"for": ["the crystal's own, with one atom from each of two neighbouring top atoms that aren't dimerised (GeH–H and GeH–H)"], "about": "Plane-wave PAW DFT on slabs in the DFT code, with no zero-point terms. A learned potential proposed the structures, r²SCAN+rVV10 converged them, and any other method is a single point on those. This sort of step missed our check against measurements. Against 6 measured barriers to the desorption of H₂ from Si, Ge and diamond, and of HCl and HBr from Ge, with zero-point terms added and the lowest of our mechanisms for each, r²SCAN+rVV10 was off by 0.33 eV on average (15% of their mean size), and too high in 4. On the same structures the error was 0.34 eV (15%) in HSE06-D3(BJ), 0.43 eV (19%) in rev-vdW-DF2, 0.49 eV (21%) in RPBE. Of 8 differences over 0.3 eV between those cases, r²SCAN+rVV10 had the right sign in 8, and was off by 0.63 eV (39%) on average. Most of the references rest on desorption peaks with an assumed prefactor, and are uncertain by about 15%. The largest misses, on diamond, are each for one mechanism. RPBE has no dispersion term, so can put a state that dispersion binds, as it does a large adsorbed molecule, far too high. The methods' agreement is therefore also counted without it. A value “on a cluster” is a hybrid's on the slab, corrected to the named method on a cluster that is cut from it, and so isn't independent of that hybrid's."}, {"for": ["with its top layer of Si, with one atom from each of two neighbouring top atoms that aren't dimerised (SiH–H and SiH–H)"], "about": "Plane-wave PAW DFT on slabs in the DFT code, with no zero-point terms. A learned potential proposed the structures, r²SCAN+rVV10 converged them, and any other method is a single point on those. This sort of step missed our check against measurements. Against 6 measured barriers to the desorption of H₂ from Si, Ge and diamond, and of HCl and HBr from Ge, with zero-point terms added and the lowest of our mechanisms for each, r²SCAN+rVV10 was off by 0.33 eV on average (15% of their mean size), and too high in 4. On the same structures the error was 0.34 eV (15%) in HSE06-D3(BJ), 0.43 eV (19%) in rev-vdW-DF2, 0.49 eV (21%) in RPBE. Of 8 differences over 0.3 eV between those cases, r²SCAN+rVV10 had the right sign in 8, and was off by 0.63 eV (39%) on average. Most of the references rest on desorption peaks with an assumed prefactor, and are uncertain by about 15%. The largest misses, on diamond, are each for one mechanism. RPBE has no dispersion term, so can put a state that dispersion binds, as it does a large adsorbed molecule, far too high. The methods' agreement is therefore also counted without it."}], "members": [{"member": "the crystal's own, with one atom from each of two neighbouring top atoms that aren't dimerised (GeH–H and GeH–H)", "r²SCAN+rVV10": 2.08, "HSE06-D3(BJ)": 2.12, "rev-vdW-DF2": 1.83, "RPBE": 1.84}, {"member": "with its top layer of Si, with one atom from each of two neighbouring top atoms that aren't dimerised (SiH–H and SiH–H)", "r²SCAN+rVV10": 2.7, "HSE06-D3(BJ)": 2.69, "rev-vdW-DF2": 2.56, "RPBE": 2.55, "ωB97M-V": 3.14}], "agreement": {"margin": 0.03, "all methods but RPBE": {"on_each_member's_sign": {"agree": 2, "disagree": 0}, "on_each_pair's_order": {"agree": 1, "disagree": 0}}, "all methods": {"on_each_member's_sign": {"agree": 2, "disagree": 0}, "on_each_pair's_order": {"agree": 1, "disagree": 0}}, "HSE06-D3(BJ) against r²SCAN+rVV10": {"on_each_member's_sign": {"agree": 2, "disagree": 0}, "on_each_pair's_order": {"agree": 1, "disagree": 0}, "mean_difference": 0.015, "mean_absolute_difference_as_percent_of_the_mean_size": 1.0, "mean_absolute_difference_in_changes_between_members_as_percent_of_their_mean_size": 8.1}, "rev-vdW-DF2 against r²SCAN+rVV10": {"on_each_member's_sign": {"agree": 2, "disagree": 0}, "on_each_pair's_order": {"agree": 1, "disagree": 0}, "mean_difference": -0.195, "mean_absolute_difference_as_percent_of_the_mean_size": 8.2, "mean_absolute_difference_in_changes_between_members_as_percent_of_their_mean_size": 17.7}, "RPBE against r²SCAN+rVV10": {"on_each_member's_sign": {"agree": 2, "disagree": 0}, "on_each_pair's_order": {"agree": 1, "disagree": 0}, "mean_difference": -0.195, "mean_absolute_difference_as_percent_of_the_mean_size": 8.2, "mean_absolute_difference_in_changes_between_members_as_percent_of_their_mean_size": 14.5}}}, {"quantity": "the largest rise on the whole way from the reactants to the products, any desorption included, in eV", "methods_and_checks": [{"for": ["the crystal's own, with one atom from each of two neighbouring top atoms that aren't dimerised (GeH–H and GeH–H)"], "about": "Plane-wave PAW DFT on slabs in the DFT code, with no zero-point terms. A learned potential proposed the structures, r²SCAN+rVV10 converged them, and any other method is a single point on those. This sort of step missed our check against measurements. Against 6 measured barriers to the desorption of H₂ from Si, Ge and diamond, and of HCl and HBr from Ge, with zero-point terms added and the lowest of our mechanisms for each, r²SCAN+rVV10 was off by 0.33 eV on average (15% of their mean size), and too high in 4. On the same structures the error was 0.34 eV (15%) in HSE06-D3(BJ), 0.43 eV (19%) in rev-vdW-DF2, 0.49 eV (21%) in RPBE. Of 8 differences over 0.3 eV between those cases, r²SCAN+rVV10 had the right sign in 8, and was off by 0.63 eV (39%) on average. Most of the references rest on desorption peaks with an assumed prefactor, and are uncertain by about 15%. The largest misses, on diamond, are each for one mechanism. RPBE has no dispersion term, so can put a state that dispersion binds, as it does a large adsorbed molecule, far too high. The methods' agreement is therefore also counted without it. A value “on a cluster” is a hybrid's on the slab, corrected to the named method on a cluster that is cut from it, and so isn't independent of that hybrid's."}, {"for": ["with its top layer of Si, with one atom from each of two neighbouring top atoms that aren't dimerised (SiH–H and SiH–H)"], "about": "Plane-wave PAW DFT on slabs in the DFT code, with no zero-point terms. A learned potential proposed the structures, r²SCAN+rVV10 converged them, and any other method is a single point on those. This sort of step missed our check against measurements. Against 6 measured barriers to the desorption of H₂ from Si, Ge and diamond, and of HCl and HBr from Ge, with zero-point terms added and the lowest of our mechanisms for each, r²SCAN+rVV10 was off by 0.33 eV on average (15% of their mean size), and too high in 4. On the same structures the error was 0.34 eV (15%) in HSE06-D3(BJ), 0.43 eV (19%) in rev-vdW-DF2, 0.49 eV (21%) in RPBE. Of 8 differences over 0.3 eV between those cases, r²SCAN+rVV10 had the right sign in 8, and was off by 0.63 eV (39%) on average. Most of the references rest on desorption peaks with an assumed prefactor, and are uncertain by about 15%. The largest misses, on diamond, are each for one mechanism. RPBE has no dispersion term, so can put a state that dispersion binds, as it does a large adsorbed molecule, far too high. The methods' agreement is therefore also counted without it."}], "members": [{"member": "the crystal's own, with one atom from each of two neighbouring top atoms that aren't dimerised (GeH–H and GeH–H)", "r²SCAN+rVV10": 2.08, "HSE06-D3(BJ)": 2.12, "rev-vdW-DF2": 1.83, "RPBE": 1.84}, {"member": "with its top layer of Si, with one atom from each of two neighbouring top atoms that aren't dimerised (SiH–H and SiH–H)", "r²SCAN+rVV10": 2.7, "HSE06-D3(BJ)": 2.69, "rev-vdW-DF2": 2.56, "RPBE": 2.55, "ωB97M-V": 3.14}], "agreement": {"margin": 0.03, "all methods but RPBE": {"on_each_member's_sign": {"agree": 2, "disagree": 0}, "on_each_pair's_order": {"agree": 1, "disagree": 0}}, "all methods": {"on_each_member's_sign": {"agree": 2, "disagree": 0}, "on_each_pair's_order": {"agree": 1, "disagree": 0}}, "HSE06-D3(BJ) against r²SCAN+rVV10": {"on_each_member's_sign": {"agree": 2, "disagree": 0}, "on_each_pair's_order": {"agree": 1, "disagree": 0}, "mean_difference": 0.015, "mean_absolute_difference_as_percent_of_the_mean_size": 1.0, "mean_absolute_difference_in_changes_between_members_as_percent_of_their_mean_size": 8.1}, "rev-vdW-DF2 against r²SCAN+rVV10": {"on_each_member's_sign": {"agree": 2, "disagree": 0}, "on_each_pair's_order": {"agree": 1, "disagree": 0}, "mean_difference": -0.195, "mean_absolute_difference_as_percent_of_the_mean_size": 8.2, "mean_absolute_difference_in_changes_between_members_as_percent_of_their_mean_size": 17.7}, "RPBE against r²SCAN+rVV10": {"on_each_member's_sign": {"agree": 2, "disagree": 0}, "on_each_pair's_order": {"agree": 1, "disagree": 0}, "mean_difference": -0.195, "mean_absolute_difference_as_percent_of_the_mean_size": 8.2, "mean_absolute_difference_in_changes_between_members_as_percent_of_their_mean_size": 14.5}}}, {"quantity": "the reaction energy, in eV", "methods_and_checks": [{"for": ["the crystal's own, with one atom from each of two neighbouring top atoms that aren't dimerised (GeH–H and GeH–H)"], "about": "Plane-wave PAW DFT on slabs in the DFT code, with no zero-point terms. A learned potential proposed the structures, r²SCAN+rVV10 converged them, and any other method is a single point on those. This sort of step missed our check against measurements. Against 6 measured barriers to the desorption of H₂ from Si, Ge and diamond, and of HCl and HBr from Ge, with zero-point terms added and the lowest of our mechanisms for each, r²SCAN+rVV10 was off by 0.33 eV on average (15% of their mean size), and too high in 4. On the same structures the error was 0.34 eV (15%) in HSE06-D3(BJ), 0.43 eV (19%) in rev-vdW-DF2, 0.49 eV (21%) in RPBE. Of 8 differences over 0.3 eV between those cases, r²SCAN+rVV10 had the right sign in 8, and was off by 0.63 eV (39%) on average. Most of the references rest on desorption peaks with an assumed prefactor, and are uncertain by about 15%. The largest misses, on diamond, are each for one mechanism. RPBE has no dispersion term, so can put a state that dispersion binds, as it does a large adsorbed molecule, far too high. The methods' agreement is therefore also counted without it. A value “on a cluster” is a hybrid's on the slab, corrected to the named method on a cluster that is cut from it, and so isn't independent of that hybrid's."}, {"for": ["with its top layer of Si, with one atom from each of two neighbouring top atoms that aren't dimerised (SiH–H and SiH–H)"], "about": "Plane-wave PAW DFT on slabs in the DFT code, with no zero-point terms. A learned potential proposed the structures, r²SCAN+rVV10 converged them, and any other method is a single point on those. This sort of step missed our check against measurements. Against 6 measured barriers to the desorption of H₂ from Si, Ge and diamond, and of HCl and HBr from Ge, with zero-point terms added and the lowest of our mechanisms for each, r²SCAN+rVV10 was off by 0.33 eV on average (15% of their mean size), and too high in 4. On the same structures the error was 0.34 eV (15%) in HSE06-D3(BJ), 0.43 eV (19%) in rev-vdW-DF2, 0.49 eV (21%) in RPBE. Of 8 differences over 0.3 eV between those cases, r²SCAN+rVV10 had the right sign in 8, and was off by 0.63 eV (39%) on average. Most of the references rest on desorption peaks with an assumed prefactor, and are uncertain by about 15%. The largest misses, on diamond, are each for one mechanism. RPBE has no dispersion term, so can put a state that dispersion binds, as it does a large adsorbed molecule, far too high. The methods' agreement is therefore also counted without it."}], "members": [{"member": "the crystal's own, with one atom from each of two neighbouring top atoms that aren't dimerised (GeH–H and GeH–H)", "r²SCAN+rVV10": -0.02, "HSE06-D3(BJ)": 0.02, "rev-vdW-DF2": -0.12, "RPBE": -0.29, "ωB97M-V on a cluster": 0.06}, {"member": "with its top layer of Si, with one atom from each of two neighbouring top atoms that aren't dimerised (SiH–H and SiH–H)", "r²SCAN+rVV10": 0.25, "HSE06-D3(BJ)": 0.28, "rev-vdW-DF2": 0.18, "RPBE": -0.03, "ωB97M-V": 0.41}], "agreement": {"margin": 0.03, "all methods but RPBE and ωB97M-V on a cluster": {"on_each_member's_sign": {"agree": 1, "disagree": 0, "too_close_to_tell": 1}, "on_each_pair's_order": {"agree": 1, "disagree": 0}}, "all methods": {"on_each_member's_sign": {"agree": 0, "disagree": 1, "too_close_to_tell": 1}, "on_each_pair's_order": {"agree": 1, "disagree": 0}}, "HSE06-D3(BJ) against r²SCAN+rVV10": {"on_each_member's_sign": {"agree": 1, "disagree": 0, "too_close_to_tell": 1}, "on_each_pair's_order": {"agree": 1, "disagree": 0}, "mean_difference": 0.035, "mean_absolute_difference_as_percent_of_the_mean_size": 25.9, "mean_absolute_difference_in_changes_between_members_as_percent_of_their_mean_size": 3.7}, "rev-vdW-DF2 against r²SCAN+rVV10": {"on_each_member's_sign": {"agree": 1, "disagree": 0, "too_close_to_tell": 1}, "on_each_pair's_order": {"agree": 1, "disagree": 0}, "mean_difference": -0.085, "mean_absolute_difference_as_percent_of_the_mean_size": 63.0, "mean_absolute_difference_in_changes_between_members_as_percent_of_their_mean_size": 11.1}, "RPBE against r²SCAN+rVV10": {"on_each_member's_sign": {"agree": 0, "disagree": 0, "too_close_to_tell": 2}, "on_each_pair's_order": {"agree": 1, "disagree": 0}, "mean_difference": -0.275, "mean_absolute_difference_as_percent_of_the_mean_size": 203.7, "mean_absolute_difference_in_changes_between_members_as_percent_of_their_mean_size": 3.7}}}]}